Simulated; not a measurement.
{"material": "P6₃/mmc Re(10-10) on P6₃/mmc ZrNi₃(0001)", "family": "joints between two conductors", "design": {"substrate": "ZrNi3", "film": "Re", "fit": 1}, "method": "One abrupt interface between two stoichiometric slabs in vacuum, at 0 K, with the film strained to the substrate. Indices are on the axes of each space group's standard setting. Each crystal was relaxed beforehand in r²SCAN+rVV10 in VASP. The learned potential PET-MAD ranked its faces and endings, and with D3 chose the arrangement, and but for magnetic metals and some other magnets set the film's thinning and inner displacements and each slab's far face, which DFT holds as they are. r²SCAN+rVV10 in our DFT code (PAW, 480 eV, dipole correction) relaxed up to 6 Å on each side of the interface, and the same atoms of each slab alone, for up to three pairs of endings. The values are those of the pair with the highest work of separation less the cost of its two cuts, which is the potential's less what the bare slabs gain in DFT.", "check_against_measurements": {"summary": "The works were compared with published values for 30 pairs. The 6 pairs of solid elements, whose values rest on estimated surface energies, were 0.27 J/m² off (root mean square), but the 24 of a metal on a carbide, nitride or boride, mostly measured as liquid drops and then raised by 28% (the median by which the solid metals' calculated surface energies exceed their liquids' measured surface tensions), were 1.3 J/m² too high on average, and their differences hardly beat predicting none (1.15 against 1.26 J/m²). The work functions of 41 faces, nearly all of elements, were 0.31 eV off, and 0.11 eV too low on average. Works between other compounds, and the distance, are unchecked. About a fifth of the library was added after this comparison: most of its magnets, ordered alloys and semimetals, every crystal of over 24 atoms, and those with Pr, Nd or a noble gas.", "properties": {"work of separation": {"bar": "missed, with an error in a change of 1.18 J/m², against a bar of 0.45 and 1.44 for predicting no change", "least_change_taken_as_resolved": "1.45 J/m²"}, "contact potential": {"bar": "missed, with an error in a change of 0.41 eV, against a bar of 0.30 and 0.82 for predicting no change", "least_change_taken_as_resolved": "0.45 eV"}}}, "warnings": ["Nothing tests how far the two crystals would react in time, or whether this interface could be grown. Other faces, endings or oxygen contents can give very different values."], "substrate": {"formula": "ZrNi3", "space_group": "P6_3/mmc", "lattice_lengths_A": [5.248, 5.248, 4.263], "face": "(0001)", "cells_in_the_ending": 1, "outer_planes_before_relaxing": "ZrNi₃, ZrNi₃ at 2.1 Å", "on_the_relaxed_bare_face": "each element's outermost atom lies at a depth of 0.0 Å for Zr and 0.0 Å for Ni", "bare_work_function_eV": 4.71}, "film": {"formula": "Re", "space_group": "P6_3/mmc", "lattice_lengths_A": [2.751, 2.751, 4.448], "face": "(10-10)", "cells_in_the_ending": 1, "outer_planes_before_relaxing": "Re, Re at 0.8 Å, Re at 2.4 Å", "note": "The lattice lengths are the unstrained crystal's, and the bare levels the strained film's.", "bare_work_function_eV": 4.84}, "fit": "2 cells of Re(10-10) on 1 of ZrNi₃(0001), with [1-213] along [11-20], in 23.9 Å² and 44 atoms; the film is strained by +2.2% and −4.6% in the plane and +1.1% along its normal", "values": {"work_of_separation_J_per_m2": 5.23, "shortest_distance_across_A": 2.51, "contact_potential_eV": 0.14}, "standard_errors": {}, "definitions": {"work_of_separation_J_per_m2": "The energy to part the interface into two relaxed slabs, with the film still strained.", "shortest_distance_across_A": "The shortest distance between an atom of the substrate and one of the film.", "contact_potential_eV": "The film's work function less the substrate's, on the bare faces that join."}, "search": ["the learned potential PET-MAD, with D3's dispersion, relaxed 32 placings, and has a work of separation of 5.44 J/m² for this one", "ZrNi₃ ends, before relaxing and in one cell of its face, in ZrNi₃, ZrNi₃ at 2.1 Å", "Re ends, before relaxing and in one cell of its face, in Re, Re at 0.8 Å, Re at 2.4 Å"], "other_endings": [], "bonding": "shortest distance across 2.51 Å (Re–Ni, the film's atom first); contacts within 1.17 times their covalent radii and 0.7 Å of both atoms' shortest: Re–Ni 33.5 per nm² at 2.51–2.79 Å, Re–Zr 16.8 per nm² at 3.06–3.16 Å", "structure": {"cell_A": [[5.248, 0.0, 0.0], [-2.624, 4.545, 0.0], [0.0, 0.0, 36.0]], "symbols": "Zr Ni Ni Ni Zr Ni Ni Ni Zr Ni Ni Ni Zr Ni Ni Ni Zr Ni Ni Ni Zr Ni Ni Ni Re Re Re Re Re Re Re Re Re Re Re Re Re Re Re Re Re Re Re Re", "substrate_atoms": 24, "positions_from_the_learned_potential_A": [[0.0, 3.03, 6.53], [1.3, 0.75, 6.58], [2.62, 3.05, 6.58], [3.95, 0.75, 6.58], [2.62, 1.52, 8.66], [1.39, 3.83, 8.64], [0.0, 1.43, 8.64], [-1.39, 3.83, 8.64], [0.0, 3.03, 10.77], [1.22, 0.7, 10.78], [2.62, 3.14, 10.78], [4.03, 0.7, 10.78], [2.62, 1.52, 12.9], [1.41, 3.84, 12.9], [0.0, 1.41, 12.9], [-1.41, 3.84, 12.9], [-0.01, 3.04, 14.98], [1.26, 0.69, 15.06], [2.65, 3.11, 15.06], [4.04, 0.7, 15.02], [2.67, 1.49, 17.22], [1.41, 3.77, 17.04], [0.06, 1.44, 17.04], [-1.3, 3.79, 17.54], [1.96, 0.38, 29.47], [0.66, 2.65, 28.79], [2.62, 1.51, 27.19], [1.31, 3.79, 26.37], [1.97, 0.38, 24.76], [0.65, 2.65, 23.96], [2.63, 1.51, 22.4], [1.31, 3.79, 21.56], [1.98, 0.4, 19.97], [0.52, 2.73, 19.15], [3.28, 2.65, 29.47], [4.59, 0.38, 28.79], [-1.31, 3.79, 27.19], [-0.0, 1.51, 26.37], [3.28, 2.65, 24.76], [4.6, 0.37, 23.96], [-1.32, 3.79, 22.33], [-0.0, 1.52, 21.55], [3.27, 2.64, 19.97], [4.72, 0.31, 19.2]], "relaxed_positions_A": [[0.0, 3.03, 6.53], [1.3, 0.75, 6.58], [2.62, 3.05, 6.58], [3.95, 0.75, 6.58], [2.62, 1.52, 8.66], [1.39, 3.83, 8.64], [0.0, 1.43, 8.64], [-1.39, 3.83, 8.64], [0.0, 3.03, 10.77], [1.22, 0.7, 10.78], [2.62, 3.14, 10.78], [4.03, 0.7, 10.78], [2.62, 1.52, 12.89], [1.4, 3.84, 12.9], [0.0, 1.41, 12.9], [-1.41, 3.84, 12.9], [-0.02, 3.04, 14.96], [1.25, 0.7, 15.06], [2.64, 3.11, 15.06], [4.04, 0.7, 15.02], [2.67, 1.49, 17.22], [1.4, 3.78, 17.05], [0.05, 1.44, 17.05], [-1.32, 3.79, 17.54], [1.98, 0.37, 29.52], [0.67, 2.65, 28.85], [2.64, 1.51, 27.25], [1.32, 3.78, 26.43], [1.98, 0.37, 24.82], [0.68, 2.64, 24.01], [2.68, 1.49, 22.46], [1.31, 3.77, 21.58], [1.99, 0.4, 19.99], [0.5, 2.74, 19.15], [3.29, 2.64, 29.52], [4.61, 0.38, 28.85], [-1.3, 3.78, 27.25], [0.01, 1.51, 26.43], [3.29, 2.64, 24.82], [4.6, 0.37, 24.01], [-1.34, 3.81, 22.36], [0.02, 1.52, 21.58], [3.27, 2.62, 19.99], [4.75, 0.29, 19.21]], "largest_force_eV_per_A": 0.066}, "run_times": ["structure search with the learned potential PET-MAD and D3 (44 atoms): 98 s on 16 vCPUs (AMD EPYC).", "r²SCAN+rVV10 relaxation of a slab in our DFT code, 3 runs (20 to 44 atoms): 24 to 74 s each on 16 vCPUs (AMD EPYC).", "r²SCAN+rVV10 single point of a slab in our DFT code, 3 runs (20 to 44 atoms): 25 to 86 s each on 16 vCPUs (AMD EPYC)."]}